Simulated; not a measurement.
{"film": "phosphosilicate glass with one P to eight Si", "guest": "La", "charge": "+1", "method": "Plane-wave PAW DFT in our DFT code, at Γ, in fixed periodic cells with one added atom of the guest. Many starts were proposed by a learned potential, and r²SCAN found every structure here, with a cutoff of 330 eV, coarse grids and a held total spin. Energies are single points at those structures, with a free spin and the program's search for lower electronic states, in r²SCAN, r²SCAN+rVV10 and PBEsol at 570 eV, and in HSE06 and DD-PBE0 at 510 eV. (The cutoffs are smooth, and the program's warnings quote their upper ends, 10% higher.) Another method may prefer another site, spin or path than r²SCAN's. DD-PBE0 is PBE0 with 1/ε∞ of exact exchange, here 0.46. A full shell with a wide gap was tested for a magnetic state only in r²SCAN. There is no spin–orbit coupling, and no thermal or zero-point term. A cell's highest filled and lowest empty Kohn–Sham levels are given where they lie at the guest, shifted for its images, which can put them outside the gap.", "cells": "The film is modelled by 5 periodic cells, with no surface, which were chosen from 12 for a low energy and a wide gap. Each was built from chosen groups, with no dangling bond, by Wooten, Winer and Weaire's bond switching on our own rough springs, at a chosen 2.2 g/cm³, so its chemistry is assumed, and a deposited film has more defects. The learned potential PET-MAD-S 1.6 then relaxed each, with or without a brief anneal, and kept whichever of 50 or more local disturbances lowered it, and r²SCAN+rVV10 relaxed it to zero stress. This record uses 3 of them.", "check_against_measurements": "r²SCAN's barrier of Cu⁺ is twice a tracer's 0.5 eV in a CVD glass with 4% P (Gupta et al., Appl. Phys. Lett., 1992), whose prefactor is too low for a hop in the bulk. In the method's main check, which it missed, singly charged ions' barriers in SiO₂ and As₂Se₃ were about a quarter too low.", "known_errors": "Cells' barriers scatter by a median 21% of their mean. A missed chain leaves a barrier too high, and a missed site too low. Searched twice as hard from another seed, 11 barriers under 2.8 eV moved by a mean of 7% (37% at worst). Higher ones are usually too high: 11 moved by a mean of 12% (39% at worst), mostly downwards. The RPA, at r²SCAN's structures, differed from 113 full shells' barriers by a mean of 4%, and VASP's r²SCAN from 14 barriers by 1%. In cells four times as large, 9 barriers at charge +1 moved by a mean of 1.4%, and 3 other saddles weren't found again. Real films have rarer and deeper traps, and other defects, than a few small cells do.", "film_alone": {"atoms_in_a_cell": {"Si": 32, "P": 4, "O": 74}, "density_g_per_cm3": 2.31, "r²SCAN_permittivity_at_Γ_as_a_median_of_three_cells": {"static": 4.0, "optical": 2.19}, "gap_at_Γ_eV": {"r²SCAN": 6.0, "r²SCAN+rVV10": 5.88, "PBEsol": 5.3, "HSE06": 7.1, "DD-PBE0": 10.04}}, "definitions": "A cell's barrier is the highest top on the lowest chain of hops found that takes the guest from its lowest site to a site at least 10 Å away, and counts from the lowest site. The search, in r²SCAN, pulled the guest from the low sites in many directions, ran elastic bands between some of them, converged the saddles that mattered, and relaxed to both sides of each. The other methods were run only at the first site and r²SCAN's one or two highest tops, so they can miss their own highest. It's that atom's own barrier, with no field and no other defect. The charge is the whole cell's, and the barrier has no correction for its images. The film's strain energy is that of its atoms as they stand, with the guest taken away, over the untouched film. Its lasting change compares the last site with the first, each emptied and relaxed. Two of the film's atoms count as bonded up to 0.33 Å over their covalent radii's sum, unless both are Si, Ge, B or P and they share two or more N, O or C neighbours. A bond is listed as broken or made only if their distance also changes by over 0.5 Å, and a metal's contacts with metals, Si or Ge aren't listed.", "this_charge's_mean_energy_over_the_stablest_at_mid-gap_eV": {"r²SCAN": 0.0, "HSE06": 0.0}, "mean_barrier_eV": {"r²SCAN": 2.99, "r²SCAN+rVV10": 2.95, "PBEsol": 2.73, "HSE06": 3.07, "DD-PBE0": 3.3}, "methods_spread_percent_of_r²SCAN's": 19, "methods_agree_on_the_cells'_order": false, "rates": {"about": "log₁₀ of the rate a second of such a move, from each method's mean barrier, with an assumed prefactor of 10¹³ a second, no field, and the film and the charge unchanged. An error of 0.2 eV is 1.5 powers of ten at 400 °C.", "100 °C": {"r²SCAN": -27.4, "r²SCAN+rVV10": -26.8, "PBEsol": -23.9, "HSE06": -28.5, "DD-PBE0": -31.6, "r²SCAN's_slowest_and_fastest_cells": [-29.6, -23.0]}, "400 °C": {"r²SCAN": -9.4, "r²SCAN+rVV10": -9.1, "PBEsol": -7.4, "HSE06": -10.0, "DD-PBE0": -11.7, "r²SCAN's_slowest_and_fastest_cells": [-10.6, -7.0]}}, "by_cell": {"cell 1": {"search": "26 paths that a learned potential proposed, 953 pulls (178 of them drawing together atoms of the film that had lost a bond) and 24 bands met 375 sites and 129 converged saddles, in 40,497 force calls, of which the last 3,940 gained little or nothing. It had gone on from a lower site that was found after it first ended.", "barrier_eV": {"r²SCAN": 2.67, "r²SCAN+rVV10": 2.67, "PBEsol": 2.5, "HSE06": 2.7, "DD-PBE0": 3.02}, "r²SCAN": {"lowest_site": {"film's_bonds_changed": {"broken": {"P–O": 1}}, "neighbours_Å": "O 2.25, O 2.38, O 2.38, O 2.43, O 2.67, O 2.71", "guest's_Bader_charge_e": 2.26, "cell's_moment_μB": 0, "highest_filled_level": {"over_the_film's_valence_edge_eV": 0.23, "share_on_the_guest": 0.03}, "lowest_empty_level": {"over_the_film's_valence_edge_eV": 4.57, "share_on_the_guest": 0.86}, "film's_strain_energy_eV": 7.35, "atoms_within_3.6_Å_of_the_guest_xyz": "O 0.56 -0.50 -2.12; O -2.11 -0.19 -1.08; O 0.15 -2.00 1.29; O 2.19 -0.71 0.78; O -0.29 2.63 0.39; O 1.99 1.81 -0.36; P 1.59 -1.76 1.68; O 0.05 -2.79 -1.34; P 0.26 -1.89 -2.73; O -2.46 1.90 1.43; Si 1.19 3.21 -0.06; P -2.55 -0.94 -2.29"}, "highest_top": {"distance_from_the_lowest_site_Å": 5.4, "film's_bonds_changed_since_then": {"broken": {"Si–O": 1, "P–O": 1}, "made": {"Si–O": 1, "P–O": 1}}, "neighbours_Å": "O 2.19, O 2.20, O 2.45, O 2.56, O 2.65, O 2.81", "guest's_Bader_charge_e": 2.2, "cell's_moment_μB": 0, "lowest_empty_level": {"over_the_film's_valence_edge_eV": 4.64, "share_on_the_guest": 0.81}, "film's_strain_energy_eV": 9.42, "atoms_within_3.6_Å_of_the_guest_xyz": "O -1.78 -0.30 1.23; O 0.66 -1.76 1.15; O -1.59 -1.56 -1.02; O 1.94 1.66 0.17; O 2.07 -0.12 -1.65; O -0.23 2.54 1.17; Si -2.66 -1.15 0.23; Si 3.00 0.60 -0.48; O 0.21 -0.15 3.18; Si 0.83 -1.61 2.72; Si 1.39 2.61 1.40; O -2.47 2.23 -0.13; O 3.29 -0.46 0.67"}, "hops": [{"top_eV": 2.28, "neighbours_at_the_top_Å": "O 2.39, O 2.39, O 2.43, O 2.47, O 2.61, O 2.62, O 2.65", "next_site_eV": 0.71, "neighbours_there_Å": "O 2.34, O 2.40, O 2.45, O 2.56, O 2.65, O 2.67, O 2.84, O 3.21", "guest_moves_Å": 0.6, "film's_largest_move_Å": 3.0, "lesser_sites_passed": 1}, {"top_eV": 2.24, "neighbours_at_the_top_Å": "O 2.16, O 2.31, O 2.41, O 2.57, O 2.66, O 2.84", "next_site_eV": 0.35, "neighbours_there_Å": "O 2.13, O 2.25, O 2.36, O 2.73, O 2.79, O 2.86, O 2.93", "guest_moves_Å": 3.6, "film's_largest_move_Å": 1.7, "lesser_sites_passed": 4}, {"top_eV": 2.54, "neighbours_at_the_top_Å": "O 2.12, O 2.36, O 2.39, O 2.73, O 2.75, O 3.10, O 3.17", "next_site_eV": 1.14, "neighbours_there_Å": "O 2.12, O 2.31, O 2.59, O 2.62, O 2.79, O 2.85, O 2.87, P 3.40", "guest_moves_Å": 0.6, "film's_largest_move_Å": 2.3, "lesser_sites_passed": 2}, {"top_eV": 2.67, "neighbours_at_the_top_Å": "O 2.19, O 2.20, O 2.45, O 2.56, O 2.65, O 2.81", "next_site_eV": 0.2, "neighbours_there_Å": "O 2.21, O 2.25, O 2.46, O 2.70, O 2.79, O 2.79, O 2.91, O 2.94, O 3.29", "guest_moves_Å": 3.7, "film's_largest_move_Å": 1.0, "lesser_sites_passed": 2}, {"top_eV": 1.94, "neighbours_at_the_top_Å": "O 2.07, O 2.36, O 2.68, O 2.69, O 2.74, O 2.74, O 2.90, O 2.99", "next_site_eV": 0.2, "neighbours_there_Å": "O 2.21, O 2.25, O 2.46, O 2.70, O 2.78, O 2.79, O 2.91, O 2.94, O 3.30", "guest_moves_Å": 0.0, "film's_largest_move_Å": 2.8, "lesser_sites_passed": 2}, {"top_eV": 2.49, "neighbours_at_the_top_Å": "O 2.28, O 2.32, O 2.54, O 2.60, O 2.74, O 2.90, O 2.91, O 3.17, O 3.20", "next_site_eV": 1.96, "neighbours_there_Å": "O 2.11, O 2.15, O 2.48, O 2.78, O 2.90", "guest_moves_Å": 3.3, "film's_largest_move_Å": 2.8, "lesser_sites_passed": 2}], "film's_bonds_changed_at_the_end": {"broken": {"Si–O": 3, "P–O": 1}, "made": {"Si–O": 3, "P–O": 1}}, "lasting_change_in_the_film_eV": 5.25}}, "cell 2": {"search": "10 paths that a learned potential proposed, 1000 pulls (152 of them drawing together atoms of the film that had lost a bond) and 27 bands met 261 sites and 76 converged saddles, in 31,010 force calls, of which the last 7,354 gained little or nothing. It had gone on from a lower site that was found after it first ended.", "barrier_eV": {"r²SCAN": 3.13, "r²SCAN+rVV10": 3.07, "PBEsol": 2.81, "HSE06": 3.3, "DD-PBE0": 3.54}, "r²SCAN": {"lowest_site": {"film's_bonds_changed": {"broken": {"Si–O": 2, "P–O": 1}, "made": {"Si–O": 2}}, "neighbours_Å": "O 2.15, O 2.22, O 2.38, O 2.73, O 2.77, O 2.87", "guest's_Bader_charge_e": 2.25, "cell's_moment_μB": 0, "lowest_empty_level": {"over_the_film's_valence_edge_eV": 4.82, "share_on_the_guest": 0.88}, "film's_strain_energy_eV": 8.12, "atoms_within_3.6_Å_of_the_guest_xyz": "O -2.00 0.14 0.77; O 0.29 1.85 1.19; O -0.03 -2.18 0.95; O 0.75 1.01 -2.43; O -1.57 0.09 -2.28; O 0.89 -0.01 2.73; Si 0.45 1.59 2.75; Si -0.64 0.92 -3.34; Si -2.99 1.12 1.54"}, "highest_top": {"distance_from_the_lowest_site_Å": 7.0, "film's_bonds_changed_since_then": {"broken": {"Si–O": 2, "P–O": 1}, "made": {"Si–O": 3, "P–O": 1}}, "neighbours_Å": "O 2.21, O 2.31, O 2.53, O 2.57, O 2.61, O 2.88, O 2.95, O 3.04, O 3.17", "guest's_Bader_charge_e": 2.22, "cell's_moment_μB": 0, "highest_filled_level": {"over_the_film's_valence_edge_eV": 0.03, "share_on_the_guest": 0.01}, "lowest_empty_level": {"over_the_film's_valence_edge_eV": 3.75, "share_on_the_guest": 0.03}, "film's_strain_energy_eV": 10.36, "atoms_within_3.6_Å_of_the_guest_xyz": "O 0.10 0.72 2.09; O 2.10 -0.53 0.80; O -0.93 -1.41 1.88; O -0.30 -2.54 -0.30; O -2.51 -0.37 -0.62; O -0.47 -1.29 -2.53; O 2.48 0.10 -1.59; O -0.98 1.27 -2.58; O -2.62 1.57 0.85; Si 0.00 -0.54 3.18; Si -1.13 -2.83 1.14; Si 3.17 -0.78 -0.34; Si -0.68 -2.78 -1.90; P -3.32 0.84 -0.37; Si -0.40 0.03 -3.50"}, "hops": [{"top_eV": 2.08, "neighbours_at_the_top_Å": "O 2.01, O 2.29, O 2.56, O 2.90, O 3.22", "next_site_eV": 1.26, "neighbours_there_Å": "O 2.15, O 2.35, O 2.40, O 2.50, O 2.77, O 2.94, O 2.98, O 3.23, O 3.23", "guest_moves_Å": 3.1, "film's_largest_move_Å": 1.4, "lesser_sites_passed": 2}, {"top_eV": 2.64, "neighbours_at_the_top_Å": "O 2.12, O 2.37, O 2.57, O 2.60, O 2.60, O 2.66", "next_site_eV": 1.62, "neighbours_there_Å": "O 2.13, O 2.23, O 2.63, O 2.73, O 2.82, O 2.84, O 2.94, O 3.29", "guest_moves_Å": 3.9, "film's_largest_move_Å": 3.0, "lesser_sites_passed": 1}, {"top_eV": 2.75, "top_is": "the highest point of a pull or a band, as no saddle converged", "neighbours_at_the_top_Å": "O 2.15, O 2.22, O 2.62, O 2.74, O 2.75, O 2.90, O 3.02, O 3.25, O 3.31", "next_site_eV": 1.57, "neighbours_there_Å": "O 2.15, O 2.23, O 2.60, O 2.72, O 2.75, O 2.95, O 2.98, O 3.26", "guest_moves_Å": 0.1, "film's_largest_move_Å": 2.4}, {"top_eV": 2.65, "neighbours_at_the_top_Å": "O 2.14, O 2.24, O 2.65, O 2.75, O 2.81, O 3.03", "next_site_eV": 1.43, "neighbours_there_Å": "O 2.19, O 2.33, O 2.52, O 2.72, O 2.79, O 2.86, O 2.86, O 3.02, O 3.23, O 3.32", "guest_moves_Å": 3.8, "film's_largest_move_Å": 2.5, "lesser_sites_passed": 1}, {"top_eV": 3.13, "neighbours_at_the_top_Å": "O 2.21, O 2.31, O 2.53, O 2.57, O 2.61, O 2.88, O 2.95, O 3.04, O 3.17", "next_site_eV": 1.96, "neighbours_there_Å": "O 2.09, O 2.18, O 2.58, O 2.77, O 2.96, O 2.99", "guest_moves_Å": 4.0, "film's_largest_move_Å": 3.5, "lesser_sites_passed": 3}, {"top_eV": 3.05, "neighbours_at_the_top_Å": "O 1.94, O 2.74, O 2.77, O 2.90, O 2.95, O 3.03", "next_site_eV": 1.65, "neighbours_there_Å": "O 2.09, O 2.19, O 2.65, O 2.69, O 3.03", "guest_moves_Å": 3.1, "film's_largest_move_Å": 1.1, "lesser_sites_passed": 1}], "film's_bonds_changed_at_the_end": {"broken": {"Si–O": 4, "P–O": 1}, "made": {"Si–O": 4, "P–O": 1}}, "lasting_change_in_the_film_eV": -0.1}}, "cell 3": {"search": "8 paths that a learned potential proposed, 1379 pulls (258 of them drawing together atoms of the film that had lost a bond) and 25 bands met 533 sites and 103 converged saddles, in 58,047 force calls, of which the last 14,744 gained little or nothing.", "barrier_eV": {"r²SCAN": 3.16, "r²SCAN+rVV10": 3.11, "PBEsol": 2.89, "HSE06": 3.21, "DD-PBE0": 3.33}, "r²SCAN": {"lowest_site": {"film's_bonds_changed": {"broken": {"P–O": 1}}, "neighbours_Å": "O 2.14, O 2.31, O 2.50, O 2.64, O 2.68, O 2.85, O 2.89, O 3.01", "guest's_Bader_charge_e": 2.25, "cell's_moment_μB": 0, "highest_filled_level": {"over_the_film's_valence_edge_eV": 0.92, "share_on_the_guest": 0.02}, "lowest_empty_level": {"over_the_film's_valence_edge_eV": 4.69, "share_on_the_guest": 0.89}, "film's_strain_energy_eV": 7.16, "atoms_within_3.6_Å_of_the_guest_xyz": "O -0.48 0.93 -1.87; O 0.85 2.10 0.47; O -1.67 -1.54 -1.04; O 2.37 0.73 -0.89; O -0.34 0.21 2.65; O 2.48 -1.12 0.83; O -1.98 1.64 1.32; O 0.73 -1.29 -2.62; Si -0.02 0.10 -3.13; P 2.29 2.28 -0.05; Si 3.36 -0.45 -0.36; Si -1.28 1.56 2.77"}, "highest_top": {"distance_from_the_lowest_site_Å": 10.0, "film's_bonds_changed_since_then": {"broken": {"Si–O": 2, "P–O": 2}, "made": {"Si–O": 2, "P–O": 2}}, "neighbours_Å": "O 2.06, O 2.24, O 2.60, O 2.62, O 2.74, O 3.00, O 3.08, O 3.22", "guest's_Bader_charge_e": 2.2, "cell's_moment_μB": 0, "lowest_empty_level": {"over_the_film's_valence_edge_eV": 4.63, "share_on_the_guest": 0.8}, "film's_strain_energy_eV": 9.89, "atoms_within_3.6_Å_of_the_guest_xyz": "O 1.53 0.94 1.01; O -0.93 2.00 0.42; O -0.67 -2.28 -1.04; O -1.90 0.10 1.80; O 1.90 -1.66 -1.07; O -2.64 -0.64 -1.28; Si -2.22 1.65 1.28; O 2.17 0.68 -2.07; O -1.05 -2.29 2.01; Si 0.76 -2.52 -1.87; Si 1.31 2.07 2.11; Si 3.09 -0.55 -1.49; Si -2.34 -2.26 -1.22; O 1.39 -1.10 3.09"}, "hops": [{"top_eV": 2.79, "top_is": "the highest point of a pull or a band, as no saddle converged", "neighbours_at_the_top_Å": "O 2.23, O 2.42, O 2.54, O 2.57, O 2.64, O 2.69, O 2.89, O 3.14", "next_site_eV": 0.39, "neighbours_there_Å": "O 2.08, O 2.35, O 2.52, O 2.78, O 2.84, O 2.96, O 3.10", "guest_moves_Å": 3.0, "film's_largest_move_Å": 5.7, "lesser_sites_passed": 3}, {"top_eV": 2.81, "neighbours_at_the_top_Å": "O 2.07, O 2.28, O 2.47, O 2.54, O 2.86, O 3.00", "next_site_eV": 0.55, "neighbours_there_Å": "O 2.21, O 2.21, O 2.30, O 2.51, O 2.70, O 3.04, O 3.29", "guest_moves_Å": 6.0, "film's_largest_move_Å": 3.9, "lesser_sites_passed": 9}, {"top_eV": 2.23, "neighbours_at_the_top_Å": "O 2.14, O 2.27, O 2.52, O 2.66, O 2.67, O 2.79, O 2.82", "next_site_eV": 0.24, "neighbours_there_Å": "O 2.13, O 2.31, O 2.42, O 2.53, O 2.62, O 2.63, O 3.00", "guest_moves_Å": 1.0, "film's_largest_move_Å": 2.7, "lesser_sites_passed": 3}, {"top_eV": 1.44, "neighbours_at_the_top_Å": "O 2.19, O 2.24, O 2.30, O 2.59, O 2.93, O 2.96, O 3.24", "next_site_eV": 0.55, "neighbours_there_Å": "O 2.21, O 2.21, O 2.30, O 2.51, O 2.70, O 3.03, O 3.30", "guest_moves_Å": 1.0, "film's_largest_move_Å": 2.3}, {"top_eV": 2.23, "neighbours_at_the_top_Å": "O 2.14, O 2.27, O 2.52, O 2.66, O 2.67, O 2.79, O 2.82", "next_site_eV": 0.24, "neighbours_there_Å": "O 2.13, O 2.31, O 2.42, O 2.53, O 2.62, O 2.63, O 3.00", "guest_moves_Å": 1.0, "film's_largest_move_Å": 2.7, "lesser_sites_passed": 2}, {"top_eV": 3.16, "neighbours_at_the_top_Å": "O 2.06, O 2.24, O 2.60, O 2.62, O 2.74, O 3.00, O 3.08, O 3.22", "next_site_eV": 2.4, "neighbours_there_Å": "O 2.12, O 2.19, O 2.61, O 2.79, O 2.92, O 3.02, O 3.12, O 3.12, O 3.28", "guest_moves_Å": 3.9, "film's_largest_move_Å": 0.7}], "film's_bonds_changed_at_the_end": {"broken": {"Si–O": 2, "P–O": 2}, "made": {"Si–O": 2, "P–O": 2}}, "lasting_change_in_the_film_eV": 5.83}}}, "doubts": ["Some of these results are doubtful; see the notes after them."], "notes_on_the_results": {"doubts": ["In cell 1 the guest leaves the film damaged, so a lower way probably exists, which may be a collective one.", "In the single step over the highest top in cell 2, one of the film's atoms moves 1.7 Å, and the guest only 0.4 Å. That may be what frees the guest, or a lower chain may avoid it.", "In cell 3 the guest leaves the film damaged, so a lower way probably exists, which may be a collective one."]}, "run_times": ["further relaxations at one charge, in r²SCAN at the searches' cutoff, in our DFT code, 3 runs (111 atoms): 1,504 to 1,728 s each on 8 vCPUs (AMD EPYC).", "a stretch of the search for hops, in r²SCAN at the searches' cutoff, in our DFT code, 4 runs (111 atoms): 3 to 7,903 s each on 8 vCPUs (AMD EPYC).", "searches for saddles and their ends with a learned potential, and not DFT, 8 runs (111 atoms): 373 to 642 s each on one shared H100.", "saddles from proposed paths, in r²SCAN at the searches' cutoff, in our DFT code, 2 runs (111 atoms): 2,755 to 5,470 s each on 8 vCPUs (AMD EPYC).", "a stretch of the search for hops, in r²SCAN at the searches' cutoff, in our DFT code, 15 runs (111 atoms): 1,108 to 8,333 s each on 16 vCPUs (AMD EPYC, Intel Xeon, Intel Xeon 6975P-C).", "bands that could complete a lower chain, in r²SCAN at the searches' cutoff, in our DFT code, 3 runs (111 atoms): 30 to 49 s each on one H100.", "a stretch of the search for hops, in r²SCAN at the searches' cutoff, in our DFT code, 6 runs (111 atoms): 344 to 3,416 s each on one H100.", "relaxations of the film with the guest taken out, in r²SCAN at the searches' cutoff, in our DFT code, 5 runs (110 atoms): 265 to 471 s each on 4 vCPUs (AMD EPYC 9755).", "single points in r²SCAN, with the search for lower states, in our DFT code, 14 runs (110 to 111 atoms): 64 to 1,163 s each on 8 vCPUs (AMD EPYC 9755, Intel Xeon).", "saddles from proposed paths, in r²SCAN at the searches' cutoff, in our DFT code, 2 runs (111 atoms): 215 to 351 s each on one H100.", "single points in r²SCAN, then r²SCAN+rVV10, then PBEsol, with the search for lower states, in our DFT code, 8 runs (111 atoms): 117 to 300 s each on 8 vCPUs (AMD EPYC 9755, Intel Xeon).", "single points in HSE06, then DD-PBE0, with the search for lower states, in our DFT code, 8 runs (111 atoms): 27 to 32 s each on one H100."]}